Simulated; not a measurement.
{"material": "amorphous BeO on Si", "family": "amorphous insulators on silicon, germanium and other cubic channels", "design": {"channel": "Si", "host": "Be", "guest": null, "share": 0.2, "nitrogen": 0}, "what": "one periodic stack of amorphous BeO and Si(001), with two interfaces", "formula": "Be84O100Si88", "method": "A stack is periodic, with two abrupt interfaces on Si(001), and has no native oxide, interlayer, hydrogen or fixed charge. The insulator has just enough extra anions to take the electrons of the faces' cut bonds. The insulator was melted and quenched between the faces by the learned potential PET-MAD, with every mass set to 25 u, under restraints that keep the channel whole, its back bonds free of anions, the anions apart and the film unpolarised. Then r²SCAN relaxed it for up to about eight steps at one k-point, with the channel's inner planes held, and lined up the two sides by the potentials at their atoms. The insulator's edges are medians over 6 cells of the glass alone, which PET-MAD quenched and r²SCAN relaxed. They are from PBE0 with 1/ε∞ of exact exchange, in one snapshot of PET-MAD's zero-point and 300 K vibrations. The channel's edges are HSE06's at r²SCAN's lattice, with the valence edge raised as spin–orbit coupling raises r²SCAN's. The code is our DFT code, but for the channel's lattice and spin–orbit shift and the glass's ε∞, which are VASP's.", "check_against_measurements": {"summary": "This method failed its check, against internal photoemission from one group on 12 channels and photoemission from seven groups on silicon. Between channels, a change in the insulator's conduction edge over the channel's valence edge was 0.68 eV off (root mean square), where 0.5 was allowed and predicting no change gives 0.70. A change of insulator was 0.69 eV off for electrons, against 0.64, and 0.87 for holes, against 0.92. Without silica, both were about twice as far off as predicting no change. Against internal photoemission, the conduction edges of insulators other than silica lay 0.5 eV too low on silicon, on average, and 0.5 eV too high on germanium. Barriers for holes were 0.7 eV too high on average, and Al₂O₃'s and HfO₂'s on silicon 0.9 to 2.3 eV too high. Nine of the alloy channels weren't compared, SiGe among them. The channel's gap, which the barrier for electrons subtracts, is unchecked, as are the density, the permittivity and the bonds.", "properties": {}}, "caveats": ["The potential feels no long-range field, and it sets where the ions near the interface end up, and so the interface's dipole. Melting eight pairs again in r²SCAN moved their mean barriers by up to 0.7 eV, and the standard errors leave that out.", "A stack has a gap if r²SCAN gives it over 0.3 eV at its one k-point. The others are averaged in, and the mean is unsound if they are the majority.", "By our own rule, a cell is partly crystallised if its cations' strongest Bragg peak is over half a perfect crystal's. Glassy ones have 0.15 to 0.4 of it, and some lie between.", "The hybrid's gaps of these glasses can miss those of real films by about 2 eV either way. Silica's is 9.9 eV against a measured 8.9 (Afanas'ev and Stesmans, 2000)."], "this_stack": {"electron_barrier_ev": 2.693, "hole_barrier_ev": 4.525, "r2scan_gap_at_one_k_point_ev": 1.161}, "mean_of_all_stacks": {"electron_barrier_ev": 2.825, "hole_barrier_ev": 4.393, "percent_with_a_gap": 90.0}, "partly_crystallised": false, "strongest_bragg_peak_of_the_cations": 0.188, "mean_atom_of_the_channel_faces": {"bonds_to_insulator_anions": 2.0, "bonds_to_insulator_cations": 0.062, "bonds_along_the_face": 0.0, "share_with_under_four_bonds": 0.0}, "largest_force_left_ev_angstrom": 0.116, "quench_ps": 14.7, "structure_from_learned_potential": {"lattice_angstrom": [[10.88, 0.0, 0.0], [0.0, 10.88, 0.0], [0.0, 0.0, 30.51]], "sites_fractional": [["Si", 0.9754, 0.9869, 0.4484], ["Si", 0.2782, 0.2877, 0.4465], ["Si", 0.0211, 0.5176, 0.4361], ["Si", 0.2268, 0.7256, 0.4484], ["Si", 0.5259, 0.0219, 0.4465], ["Si", 0.7403, 0.2181, 0.4487], ["Si", 0.4934, 0.4846, 0.4462], ["Si", 0.7823, 0.7659, 0.45], ["Si", 0.1346, 0.375, 0.3976], ["Si", 0.3809, 0.1328, 0.404], ["Si", 0.1258, 0.8783, 0.4056], ["Si", 0.3778, 0.6261, 0.4035], ["Si", 0.6318, 0.3689, 0.404], ["Si", 0.8737, 0.1194, 0.4], ["Si", 0.6313, 0.8728, 0.4049], ["Si", 0.8764, 0.6318, 0.3985], ["Si", 0.0006, 0.2487, 0.3571], ["Si", 0.2526, 0.0033, 0.3599], ["Si", 0.0049, 0.7571, 0.3565], ["Si", 0.2558, 0.5053, 0.3554], ["Si", 0.5035, 0.2518, 0.357], ["Si", 0.7489, 0.9955, 0.3564], ["Si", 0.502, 0.7524, 0.359], ["Si", 0.7498, 0.4991, 0.3577], ["Si", 0.125, 0.125, 0.312], ["Si", 0.375, 0.375, 0.312], ["Si", 0.125, 0.625, 0.312], ["Si", 0.375, 0.875, 0.312], ["Si", 0.625, 0.125, 0.312], ["Si", 0.875, 0.375, 0.312], ["Si", 0.625, 0.625, 0.312], ["Si", 0.875, 0.875, 0.312], ["Si", 0.0, 0.0, 0.2674], ["Si", 0.25, 0.25, 0.2674], ["Si", 0.0, 0.5, 0.2674], ["Si", 0.25, 0.75, 0.2674], ["Si", 0.5, 0.0, 0.2674], ["Si", 0.75, 0.25, 0.2674], ["Si", 0.5, 0.5, 0.2674], ["Si", 0.75, 0.75, 0.2674], ["Si", 0.125, 0.375, 0.2229], ["Si", 0.375, 0.125, 0.2229], ["Si", 0.125, 0.875, 0.2229], ["Si", 0.375, 0.625, 0.2229], ["Si", 0.625, 0.375, 0.2229], ["Si", 0.875, 0.125, 0.2229], ["Si", 0.625, 0.875, 0.2229], ["Si", 0.875, 0.625, 0.2229], ["Si", 0.0, 0.25, 0.1783], ["Si", 0.25, 0.0, 0.1783], ["Si", 0.0, 0.75, 0.1783], ["Si", 0.25, 0.5, 0.1783], ["Si", 0.5, 0.25, 0.1783], ["Si", 0.75, 0.0, 0.1783], ["Si", 0.5, 0.75, 0.1783], ["Si", 0.75, 0.5, 0.1783], ["Si", 0.125, 0.125, 0.1337], ["Si", 0.375, 0.375, 0.1337], ["Si", 0.125, 0.625, 0.1337], ["Si", 0.375, 0.875, 0.1337], ["Si", 0.625, 0.125, 0.1337], ["Si", 0.875, 0.375, 0.1337], ["Si", 0.625, 0.625, 0.1337], ["Si", 0.875, 0.875, 0.1337], ["Si", 0.9974, 0.999, 0.0901], ["Si", 0.2579, 0.2458, 0.0887], ["Si", 0.9993, 0.5001, 0.0869], ["Si", 0.2542, 0.7485, 0.0903], ["Si", 0.4983, 0.9987, 0.0875], ["Si", 0.7501, 0.2521, 0.0897], ["Si", 0.5014, 0.4941, 0.0902], ["Si", 0.7564, 0.7491, 0.0883], ["Si", 0.1356, 0.3729, 0.0457], ["Si", 0.3754, 0.122, 0.0397], ["Si", 0.1259, 0.8736, 0.0483], ["Si", 0.3793, 0.6191, 0.0471], ["Si", 0.6248, 0.3729, 0.0441], ["Si", 0.8696, 0.1229, 0.0461], ["Si", 0.6321, 0.8763, 0.0452], ["Si", 0.878, 0.6289, 0.0393], ["Si", 0.0236, 0.2247, 0.0084], ["Si", 0.2204, 0.0114, 0.0002], ["Si", 0.0339, 0.7379, 0.9983], ["Si", 0.2364, 0.5203, 0.0006], ["Si", 0.522, 0.2328, 0.997], ["Si", 0.7297, 0.0222, 0.9984], ["Si", 0.5257, 0.7257, 0.0062], ["Si", 0.7258, 0.5185, 0.9994], ["Be", 0.0579, 0.5594, 0.513], ["Be", 0.3939, 0.4058, 0.6358], ["O", 0.3937, 0.3182, 0.7361], ["O", 0.4634, 0.3581, 0.5937], ["O", 0.3533, 0.813, 0.7472], ["O", 0.2054, 0.6923, 0.5769], ["O", 0.6684, 0.0825, 0.7838], ["Be", 0.2848, 0.1511, 0.5243], ["Be", 0.2946, 0.7527, 0.5454], ["Be", 0.0697, 0.0924, 0.769], ["Be", 0.7819, 0.9215, 0.9105], ["Be", 0.4152, 0.5879, 0.8284], ["O", 0.6571, 0.9461, 0.889], ["O", 0.9953, 0.6684, 0.5373], ["O", 0.9685, 0.4689, 0.4829], ["Be", 0.7757, 0.4808, 0.5815], ["O", 0.8592, 0.3453, 0.8934], ["Be", 0.5179, 0.2975, 0.9], ["Be", 0.3618, 0.9453, 0.8534], ["O", 0.031, 0.1332, 0.8884], ["Be", 0.9237, 0.016, 0.7366], ["O", 0.6567, 0.3347, 0.6443], ["O", 0.2268, 0.2468, 0.926], ["Be", 0.0292, 0.6887, 0.7819], ["O", 0.921, 0.5798, 0.7916], ["O", 0.3834, 0.3892, 0.4613], ["Be", 0.9937, 0.4591, 0.8052], ["Be", 0.4038, 0.0511, 0.6726], ["Be", 0.5926, 0.3031, 0.5969], ["O", 0.9821, 0.3158, 0.8238], ["O", 0.2897, 0.11, 0.6946], ["O", 0.4865, 0.9246, 0.8228], ["O", 0.4497, 0.7937, 0.9702], ["O", 0.7079, 0.7052, 0.7535], ["Be", 0.1716, 0.0253, 0.6947], ["Be", 0.1782, 0.6632, 0.6337], ["O", 0.2882, 0.4886, 0.9497], ["Be", 0.9289, 0.2372, 0.7829], ["Be", 0.5936, 0.4787, 0.6386], ["Be", 0.187, 0.5475, 0.5766], ["Be", 0.6242, 0.201, 0.6674], ["Be", 0.5286, 0.0164, 0.7863], ["O", 0.888, 0.9109, 0.8781], ["Be", 0.4046, 0.6094, 0.6866], ["Be", 0.9958, 0.989, 0.8901], ["Be", 0.785, 0.5902, 0.7812], ["O", 0.5639, 0.0009, 0.5747], ["Be", 0.9383, 0.9717, 0.5833], ["Be", 0.6782, 0.2229, 0.7714], ["Be", 0.7925, 0.0457, 0.8087], ["Be", 0.0655, 0.7532, 0.5716], ["O", 0.1848, 0.5211, 0.6252], ["O", 0.5746, 0.7831, 0.6105], ["O", 0.1264, 0.4588, 0.7876], ["Be", 0.3051, 0.205, 0.8865], ["Be", 0.5409, 0.8969, 0.8697], ["O", 0.5865, 0.9205, 0.7422], ["O", 0.8824, 0.3081, 0.6878], ["O", 0.155, 0.4742, 0.5366], ["O", 0.6498, 0.2086, 0.5675], ["Be", 0.4576, 0.2385, 0.7715], ["O", 0.7738, 0.4492, 0.9533], ["Be", 0.3504, 0.9203, 0.5145], ["O", 0.864, 0.3924, 0.6055], ["O", 0.6654, 0.5279, 0.7976], ["Be", 0.1402, 0.5227, 0.7414], ["Be", 0.2891, 0.8452, 0.6656], ["O", 0.7792, 0.4729, 0.5317], ["Be", 0.3954, 0.8099, 0.7966], ["Be", 0.3861, 0.2803, 0.5627], ["Be", 0.1453, 0.3281, 0.5323], ["O", 0.0289, 0.8106, 0.953], ["Be", 0.6459, 0.2469, 0.8479], ["O", 0.4164, 0.1091, 0.7811], ["O", 0.8135, 0.7409, 0.5846], ["O", 0.2093, 0.2477, 0.4914], ["O", 0.4621, 0.9546, 0.4861], ["O", 0.012, 0.0578, 0.4945], ["Be", 0.8992, 0.8566, 0.8308], ["Be", 0.7896, 0.2666, 0.7204], ["O", 0.5321, 0.7188, 0.6944], ["O", 0.1751, 0.924, 0.6589], ["Be", 0.8817, 0.7575, 0.6303], ["O", 0.8037, 0.2921, 0.7682], ["Be", 0.9107, 0.2408, 0.863], ["Be", 0.2902, 0.1237, 0.8084], ["Be", 0.8887, 0.3628, 0.9406], ["O", 0.8791, 0.8762, 0.4628], ["Be", 0.1077, 0.9849, 0.5268], ["Be", 0.1469, 0.8454, 0.926], ["O", 0.252, 0.9413, 0.9548], ["O", 0.3389, 0.5652, 0.7314], ["O", 0.8058, 0.9933, 0.7107], ["Be", 0.5149, 0.8683, 0.5758], ["O", 0.9972, 0.2917, 0.542], ["Be", 0.5836, 0.426, 0.8185], ["O", 0.242, 0.0163, 0.5217], ["O", 0.7629, 0.6935, 0.4976], ["O", 0.0218, 0.8041, 0.8119], ["O", 0.921, 0.9329, 0.6339], ["O", 0.1208, 0.926, 0.8802], ["O", 0.5692, 0.174, 0.8829], ["O", 0.6231, 0.6221, 0.9855], ["Be", 0.8186, 0.9989, 0.6603], ["O", 0.2862, 0.7053, 0.6688], ["O", 0.6243, 0.3899, 0.8724], ["Be", 0.3821, 0.4504, 0.7547], ["O", 0.5086, 0.1256, 0.6522], ["O", 0.1252, 0.6175, 0.9927], ["O", 0.7693, 0.726, 0.6631], ["Be", 0.3221, 0.7536, 0.8742], ["O", 0.6652, 0.1914, 0.7156], ["O", 0.5714, 0.542, 0.4856], ["Be", 0.5911, 0.0534, 0.6195], ["O", 0.0595, 0.0199, 0.7244], ["O", 0.9186, 0.0847, 0.7833], ["Be", 0.809, 0.3503, 0.6476], ["O", 0.6289, 0.1306, 0.9841], ["O", 0.3838, 0.3291, 0.881], ["O", 0.3552, 0.6094, 0.8716], ["Be", 0.3294, 0.3506, 0.9325], ["O", 0.4703, 0.3032, 0.9528], ["O", 0.8293, 0.2512, 0.4907], ["Be", 0.6971, 0.5618, 0.505], ["O", 0.1218, 0.6163, 0.46], ["Be", 0.5079, 0.7966, 0.6521], ["Be", 0.0162, 0.3249, 0.7106], ["O", 0.6334, 0.1197, 0.4655], ["Be", 0.2915, 0.6021, 0.916], ["O", 0.7273, 0.0863, 0.6348], ["O", 0.8753, 0.0872, 0.5638], ["Be", 0.7381, 0.4102, 0.9011], ["Be", 0.8832, 0.3795, 0.5113], ["Be", 0.9825, 0.3258, 0.5922], ["Be", 0.3563, 0.8441, 0.9392], ["Be", 0.6809, 0.0421, 0.7325], ["O", 0.391, 0.8431, 0.5571], ["Be", 0.2666, 0.6982, 0.7337], ["Be", 0.6969, 0.6994, 0.6134], ["O", 0.9911, 0.2865, 0.9601], ["O", 0.2443, 0.2577, 0.5686], ["O", 0.0367, 0.7364, 0.6285], ["Be", 0.5971, 0.6443, 0.7828], ["O", 0.7789, 0.1524, 0.852], ["O", 0.2462, 0.7382, 0.9198], ["Be", 0.4721, 0.8423, 0.7205], ["O", 0.7868, 0.8927, 0.8026], ["O", 0.4823, 0.6905, 0.804], ["O", 0.2684, 0.7784, 0.4956], ["O", 0.2915, 0.3211, 0.6545], ["O", 0.2796, 0.828, 0.8309], ["Be", 0.5468, 0.1196, 0.5462], ["O", 0.4678, 0.5059, 0.6588], ["Be", 0.8592, 0.7018, 0.5396], ["O", 0.2519, 0.2676, 0.8144], ["Be", 0.1548, 0.0589, 0.8596], ["Be", 0.3423, 0.3611, 0.8338], ["O", 0.1103, 0.1139, 0.9854], ["O", 0.13, 0.6669, 0.7474], ["O", 0.4179, 0.8648, 0.8927], ["O", 0.1562, 0.0438, 0.8069], ["O", 0.4229, 0.4568, 0.8074], ["Be", 0.1271, 0.3165, 0.7938], ["O", 0.4277, 0.1806, 0.5315], ["O", 0.0477, 0.9021, 0.5624], ["O", 0.6774, 0.5506, 0.6089], ["Be", 0.9287, 0.1652, 0.5227], ["Be", 0.2068, 0.2689, 0.6164], ["O", 0.7998, 0.9672, 0.9571], ["Be", 0.0936, 0.2013, 0.9302], ["O", 0.0771, 0.303, 0.6285], ["Be", 0.141, 0.4177, 0.6552], ["Be", 0.7015, 0.8477, 0.767], ["Be", 0.6797, 0.7128, 0.7003], ["O", 0.097, 0.438, 0.7026], ["O", 0.3041, 0.0802, 0.8629], ["O", 0.0581, 0.2439, 0.7527], ["Be", 0.6724, 0.0834, 0.8805], ["O", 0.5782, 0.2883, 0.8001], ["Be", 0.3211, 0.2511, 0.6983], ["Be", 0.1402, 0.8744, 0.8282], ["O", 0.4217, 0.9063, 0.6702], ["Be", 0.7574, 0.1289, 0.5852], ["Be", 0.0539, 0.8734, 0.6415]]}, "structure_after_r2scan": {"lattice_angstrom": [[10.88, 0.0, 0.0], [0.0, 10.88, 0.0], [0.0, 0.0, 30.51]], "sites_fractional": [["Si", 0.9711, 0.9879, 0.4466], ["Si", 0.2746, 0.2881, 0.4451], ["Si", 0.018, 0.5178, 0.4339], ["Si", 0.224, 0.7254, 0.447], ["Si", 0.5221, 0.021, 0.4455], ["Si", 0.7348, 0.218, 0.4469], ["Si", 0.4884, 0.4842, 0.4448], ["Si", 0.7803, 0.7671, 0.4478], ["Si", 0.1319, 0.3745, 0.3968], ["Si", 0.3781, 0.1327, 0.4036], ["Si", 0.1245, 0.8801, 0.4054], ["Si", 0.3752, 0.6268, 0.4029], ["Si", 0.6289, 0.3699, 0.4036], ["Si", 0.8699, 0.1205, 0.399], ["Si", 0.6281, 0.8724, 0.4045], ["Si", 0.8739, 0.6323, 0.3972], ["Si", 0.9991, 0.2479, 0.3563], ["Si", 0.252, 0.0031, 0.3591], ["Si", 0.0048, 0.7575, 0.356], ["Si", 0.2547, 0.5049, 0.355], ["Si", 0.5022, 0.2513, 0.3566], ["Si", 0.7471, 0.9941, 0.3557], ["Si", 0.5008, 0.7514, 0.3582], ["Si", 0.7482, 0.4978, 0.357], ["Si", 0.125, 0.125, 0.312], ["Si", 0.375, 0.375, 0.312], ["Si", 0.125, 0.625, 0.312], ["Si", 0.375, 0.875, 0.312], ["Si", 0.625, 0.125, 0.312], ["Si", 0.875, 0.375, 0.312], ["Si", 0.625, 0.625, 0.312], ["Si", 0.875, 0.875, 0.312], ["Si", 0.0, 0.0, 0.2674], ["Si", 0.25, 0.25, 0.2674], ["Si", 0.0, 0.5, 0.2674], ["Si", 0.25, 0.75, 0.2674], ["Si", 0.5, 0.0, 0.2674], ["Si", 0.75, 0.25, 0.2674], ["Si", 0.5, 0.5, 0.2674], ["Si", 0.75, 0.75, 0.2674], ["Si", 0.125, 0.375, 0.2229], ["Si", 0.375, 0.125, 0.2229], ["Si", 0.125, 0.875, 0.2229], ["Si", 0.375, 0.625, 0.2229], ["Si", 0.625, 0.375, 0.2229], ["Si", 0.875, 0.125, 0.2229], ["Si", 0.625, 0.875, 0.2229], ["Si", 0.875, 0.625, 0.2229], ["Si", 0.0, 0.25, 0.1783], ["Si", 0.25, 0.0, 0.1783], ["Si", 0.0, 0.75, 0.1783], ["Si", 0.25, 0.5, 0.1783], ["Si", 0.5, 0.25, 0.1783], ["Si", 0.75, 0.0, 0.1783], ["Si", 0.5, 0.75, 0.1783], ["Si", 0.75, 0.5, 0.1783], ["Si", 0.125, 0.125, 0.1337], ["Si", 0.375, 0.375, 0.1337], ["Si", 0.125, 0.625, 0.1337], ["Si", 0.375, 0.875, 0.1337], ["Si", 0.625, 0.125, 0.1337], ["Si", 0.875, 0.375, 0.1337], ["Si", 0.625, 0.625, 0.1337], ["Si", 0.875, 0.875, 0.1337], ["Si", 0.9951, 0.0008, 0.0903], ["Si", 0.2555, 0.2474, 0.0887], ["Si", 0.9971, 0.5016, 0.0872], ["Si", 0.2523, 0.7497, 0.0903], ["Si", 0.497, 0.9997, 0.0875], ["Si", 0.7472, 0.2539, 0.0894], ["Si", 0.4986, 0.4965, 0.0901], ["Si", 0.7533, 0.7513, 0.0879], ["Si", 0.131, 0.3735, 0.0456], ["Si", 0.3704, 0.1216, 0.0396], ["Si", 0.1218, 0.8739, 0.0485], ["Si", 0.3755, 0.6207, 0.0465], ["Si", 0.6195, 0.374, 0.0436], ["Si", 0.8645, 0.1228, 0.0458], ["Si", 0.6277, 0.8774, 0.044], ["Si", 0.8732, 0.6278, 0.0392], ["Si", 0.0174, 0.2261, 0.0085], ["Si", 0.2134, 0.0126, 0.0003], ["Si", 0.0277, 0.7391, 0.9992], ["Si", 0.2298, 0.5221, 0.001], ["Si", 0.5149, 0.2336, 0.9971], ["Si", 0.7234, 0.0258, 0.9975], ["Si", 0.5198, 0.7278, 0.0048], ["Si", 0.7184, 0.5207, 0.9989], ["Be", 0.0546, 0.5603, 0.5102], ["Be", 0.3799, 0.4018, 0.6348], ["O", 0.378, 0.3192, 0.735], ["O", 0.4492, 0.3557, 0.5927], ["O", 0.3383, 0.811, 0.7463], ["O", 0.1945, 0.6944, 0.5762], ["O", 0.651, 0.0811, 0.7821], ["Be", 0.2768, 0.1465, 0.5205], ["Be", 0.2873, 0.7526, 0.5451], ["Be", 0.0524, 0.0954, 0.7669], ["Be", 0.7665, 0.9204, 0.9093], ["Be", 0.4015, 0.5884, 0.8283], ["O", 0.642, 0.9423, 0.8871], ["O", 0.9905, 0.6687, 0.5349], ["O", 0.9641, 0.4694, 0.4807], ["Be", 0.7628, 0.4818, 0.5793], ["O", 0.8427, 0.336, 0.8941], ["Be", 0.5027, 0.2934, 0.9001], ["Be", 0.3431, 0.9464, 0.8525], ["O", 0.0146, 0.13, 0.888], ["Be", 0.9072, 0.0155, 0.7349], ["O", 0.6412, 0.3327, 0.6424], ["O", 0.2116, 0.2477, 0.9247], ["Be", 0.0106, 0.6832, 0.7818], ["O", 0.9022, 0.5764, 0.7905], ["O", 0.3784, 0.3894, 0.4604], ["Be", 0.9725, 0.4547, 0.805], ["Be", 0.3885, 0.0489, 0.6701], ["Be", 0.5798, 0.3034, 0.5942], ["O", 0.962, 0.3127, 0.8232], ["O", 0.2756, 0.1091, 0.6927], ["O", 0.4679, 0.9254, 0.8213], ["O", 0.4455, 0.7937, 0.9675], ["O", 0.6904, 0.7021, 0.7523], ["Be", 0.1572, 0.0241, 0.6934], ["Be", 0.1644, 0.6639, 0.6319], ["O", 0.2783, 0.4879, 0.9495], ["Be", 0.9098, 0.236, 0.7819], ["Be", 0.5757, 0.4757, 0.6362], ["Be", 0.1727, 0.5492, 0.5749], ["Be", 0.6075, 0.1996, 0.6653], ["Be", 0.5099, 0.0183, 0.7852], ["O", 0.8728, 0.9081, 0.8769], ["Be", 0.3874, 0.608, 0.6845], ["Be", 0.98, 0.985, 0.8915], ["Be", 0.7666, 0.5877, 0.7802], ["O", 0.5598, 0.0011, 0.5719], ["Be", 0.9331, 0.9813, 0.5824], ["Be", 0.6609, 0.2217, 0.7704], ["Be", 0.775, 0.0442, 0.8073], ["Be", 0.0559, 0.7567, 0.5689], ["O", 0.1599, 0.522, 0.6233], ["O", 0.5687, 0.7858, 0.6096], ["O", 0.1043, 0.458, 0.7868], ["Be", 0.2893, 0.2046, 0.8858], ["Be", 0.5239, 0.8971, 0.8682], ["O", 0.5706, 0.9184, 0.7405], ["O", 0.8634, 0.304, 0.6858], ["O", 0.1505, 0.4753, 0.5345], ["O", 0.639, 0.2117, 0.5643], ["Be", 0.4409, 0.2396, 0.7704], ["O", 0.7638, 0.4509, 0.9523], ["Be", 0.3447, 0.9174, 0.5129], ["O", 0.8496, 0.3926, 0.604], ["O", 0.6476, 0.5265, 0.797], ["Be", 0.112, 0.5209, 0.7407], ["Be", 0.2755, 0.8417, 0.664], ["O", 0.775, 0.4777, 0.5296], ["Be", 0.3802, 0.8102, 0.7957], ["Be", 0.3711, 0.277, 0.5621], ["Be", 0.1383, 0.3283, 0.5313], ["O", 0.0177, 0.812, 0.9534], ["Be", 0.63, 0.244, 0.8475], ["O", 0.3987, 0.111, 0.78], ["O", 0.8055, 0.72, 0.5838], ["O", 0.2037, 0.2476, 0.4901], ["O", 0.4581, 0.9545, 0.4856], ["O", 0.0053, 0.0599, 0.493], ["Be", 0.8811, 0.853, 0.8301], ["Be", 0.7692, 0.2661, 0.7184], ["O", 0.5193, 0.7183, 0.6923], ["O", 0.1617, 0.9206, 0.6586], ["Be", 0.8726, 0.7252, 0.6291], ["O", 0.7855, 0.2913, 0.7661], ["Be", 0.8947, 0.2343, 0.8632], ["Be", 0.2717, 0.129, 0.8073], ["Be", 0.8756, 0.36, 0.9408], ["O", 0.8761, 0.877, 0.4614], ["Be", 0.099, 0.9849, 0.5247], ["Be", 0.137, 0.8465, 0.9276], ["O", 0.2426, 0.9422, 0.9543], ["O", 0.3277, 0.5669, 0.7306], ["O", 0.7898, 0.9955, 0.7084], ["Be", 0.5094, 0.8691, 0.5738], ["O", 0.9888, 0.2957, 0.5406], ["Be", 0.5681, 0.4237, 0.8184], ["O", 0.2342, 0.0125, 0.519], ["O", 0.7569, 0.6948, 0.4953], ["O", 0.0041, 0.7947, 0.8132], ["O", 0.9181, 0.9533, 0.6327], ["O", 0.1055, 0.9238, 0.8796], ["O", 0.5521, 0.1699, 0.8816], ["O", 0.6178, 0.625, 0.9839], ["Be", 0.8107, 0.0089, 0.6581], ["O", 0.2753, 0.7021, 0.6649], ["O", 0.6112, 0.3859, 0.8717], ["Be", 0.3668, 0.451, 0.7539], ["O", 0.4945, 0.1213, 0.6494], ["O", 0.1217, 0.6215, 0.991], ["O", 0.7593, 0.7092, 0.6622], ["Be", 0.31, 0.7527, 0.8744], ["O", 0.6451, 0.1908, 0.714], ["O", 0.5636, 0.542, 0.4849], ["Be", 0.5809, 0.0513, 0.6174], ["O", 0.043, 0.0214, 0.7226], ["O", 0.9001, 0.084, 0.7815], ["Be", 0.792, 0.3463, 0.6452], ["O", 0.6221, 0.1333, 0.9826], ["O", 0.3703, 0.3283, 0.8804], ["O", 0.342, 0.6083, 0.8716], ["Be", 0.3163, 0.3495, 0.9327], ["O", 0.4584, 0.2997, 0.9522], ["O", 0.823, 0.2538, 0.489], ["Be", 0.6904, 0.5638, 0.5025], ["O", 0.1182, 0.6166, 0.4581], ["Be", 0.495, 0.7956, 0.6502], ["Be", 0.9954, 0.3228, 0.7089], ["O", 0.6284, 0.12, 0.4646], ["Be", 0.2799, 0.602, 0.9166], ["O", 0.7153, 0.0907, 0.6323], ["O", 0.8656, 0.092, 0.5615], ["Be", 0.724, 0.406, 0.9016], ["Be", 0.8781, 0.3823, 0.5094], ["Be", 0.9685, 0.3254, 0.5906], ["Be", 0.3471, 0.846, 0.9392], ["Be", 0.6642, 0.0408, 0.7306], ["O", 0.3838, 0.8432, 0.5568], ["Be", 0.2523, 0.6943, 0.7361], ["Be", 0.6831, 0.692, 0.6115], ["O", 0.9804, 0.2857, 0.9598], ["O", 0.2303, 0.2577, 0.5686], ["O", 0.0213, 0.7373, 0.6281], ["Be", 0.58, 0.6426, 0.7819], ["O", 0.7614, 0.1484, 0.8506], ["O", 0.2343, 0.7381, 0.9195], ["Be", 0.4571, 0.8398, 0.7188], ["O", 0.7707, 0.8899, 0.801], ["O", 0.4678, 0.6916, 0.804], ["O", 0.2659, 0.7748, 0.4948], ["O", 0.2768, 0.321, 0.6538], ["O", 0.2627, 0.823, 0.8305], ["Be", 0.5377, 0.12, 0.5435], ["O", 0.452, 0.5037, 0.6575], ["Be", 0.8522, 0.6919, 0.5374], ["O", 0.2368, 0.2739, 0.8137], ["Be", 0.1355, 0.0587, 0.8572], ["Be", 0.327, 0.3649, 0.8341], ["O", 0.1031, 0.1144, 0.9852], ["O", 0.1131, 0.6647, 0.7472], ["O", 0.4018, 0.8665, 0.8914], ["O", 0.1389, 0.0587, 0.8048], ["O", 0.4075, 0.4581, 0.8069], ["Be", 0.1099, 0.3159, 0.793], ["O", 0.4157, 0.1794, 0.5307], ["O", 0.0379, 0.9044, 0.5609], ["O", 0.6572, 0.5457, 0.6055], ["Be", 0.9205, 0.1683, 0.5204], ["Be", 0.1915, 0.2693, 0.6162], ["O", 0.7891, 0.9746, 0.9542], ["Be", 0.0793, 0.2002, 0.9299], ["O", 0.0605, 0.3016, 0.628], ["Be", 0.1148, 0.4209, 0.6535], ["Be", 0.6832, 0.8452, 0.7658], ["Be", 0.6658, 0.707, 0.6986], ["O", 0.0728, 0.4393, 0.7013], ["O", 0.2861, 0.0807, 0.8615], ["O", 0.0387, 0.2459, 0.7514], ["Be", 0.6565, 0.0807, 0.8801], ["O", 0.5618, 0.2868, 0.7993], ["Be", 0.3059, 0.2507, 0.6972], ["Be", 0.1214, 0.8526, 0.8333], ["O", 0.4071, 0.904, 0.6686], ["Be", 0.7454, 0.1305, 0.5821], ["Be", 0.0375, 0.8761, 0.641]]}, "definitions": "The barrier for holes is the channel's valence edge less the insulator's, and that for electrons is the insulator's conduction edge less the channel's. By our own rule, the glass's valence edge passes over one filled level for every 20 anions, which in oxides usually puts it 0.2 to 0.7 eV under the highest, and with nitrogen can put it further. Its conduction edge passes over up to as many empty levels that are spread over fewer than ten atoms.", "run_times": ["r²SCAN and HSE06 on the channel's crystal in our DFT code (8 atoms): 26 s on 16 vCPUs (Intel Xeon).", "melt, quench and vibrations of the glass with PET-MAD, 6 runs (152 atoms): 3,662 to 5,825 s each on 4 vCPUs (AMD EPYC).", "r²SCAN relaxation of the glass in our DFT code, 6 runs (152 atoms): 61 to 230 s each on 16 vCPUs (AMD EPYC, Intel Xeon).", "levels of the glass in our DFT code, once with HSE06 and twice with dielectric-dependent PBE0, 6 runs (152 atoms): 126 to 235 s each on 16 vCPUs (AMD EPYC, Intel Xeon).", "melt and quench of the insulator on the channel with PET-MAD, 10 runs (272 atoms): 765 to 1,690 s each on 16 vCPUs (AMD EPYC, Intel Xeon).", "r²SCAN relaxation of the stack in our DFT code, 10 runs (272 atoms): 64 to 218 s each on 16 vCPUs (AMD EPYC)."]}